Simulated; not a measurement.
{"formula": "Sr2GeO4", "space_group": "Fddd", "property": "spin–orbit splittings at the band edges", "method": {"name": "r²SCAN with spin–orbit coupling", "program": "dft", "known_error": "In our tests on 11 semiconductors with no atom heavier than tellurium, r²SCAN's split-off energies were typically 5% under the measured ones (in Carrier and Wei, arXiv:cond-mat/0403409), while its gaps are usually too narrow, and its spin splittings have had only one test against measurement (Sakano et al., arXiv:1205.3005)."}, "notes": ["The bands, and so the gap, were made self-consistent with spin–orbit coupling, with no atom moved.", "The crystal has an inversion, which with time reversal keeps every level twofold, so no band's spins are split.", "Coordinates of k are in the reciprocal axes of the conventional cell.", "The remaining notes are on the crystal's structure and ground state.", "The gap in r²SCAN is typically 20 to 30% too narrow, by our tests."], "structure": {"origin_choice": 2, "cell": {"a": 6.574, "b": 10.463, "c": 13.05}, "sites": [["Sr", "16f", 0.125, 0.439, 0.125], ["Ge", "8a", 0.125, 0.125, 0.125], ["O", "32h", 0.0327, 0.2689, 0.4441]], "relaxed_in": "r²SCAN", "starting_structure": "a calculated one from the Alexandria database"}, "values": {"r²SCAN_gap_without_the_coupling_eV": 4.17, "r²SCAN_gap_with_the_coupling_eV": 4.17, "valence_top_at": "near k = (0.01, 0.6, 0.02)", "conduction_bottom_at": "Γ", "valence_spin_splitting_meV": 0, "valence_spin_splitting_coefficient_α_eV_Å": 0, "conduction_spin_splitting_meV": 0, "conduction_spin_splitting_coefficient_α_eV_Å": 0}, "ground_state": {"method": "r²SCAN", "program": "dft", "energy_above_hull_meV_per_atom": 22, "magnetic_order": "none"}, "notes_on_the_results": {"notes": ["Without the coupling, neither edge is a threefold level that lies clear of the other bands, so no split-off energy is given.", "The remaining notes are on the crystal's structure and ground state.", "The crystal lies 22 meV per atom above another structure of this formula, one from the Materials Project in space group Pna2_1."]}, "run_times": {"this_property": ["r²SCAN+SOC single point with band energies (14 atoms, 45 k-points, with a search for the band edges over many further k-points): 13 s on 16 vCPUs (AMD EPYC)."]}}